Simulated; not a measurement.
{"film": "Ir", "face": "Ir(100)", "precursor": "Ir(cod)Cp", "co_reactants": ["O3"], "abbreviations": {"cod": "1,5-cyclooctadiene, C8H12", "CpH": "cyclopentadiene, C5H6", "Cp": "cyclopentadienyl, C5H5"}, "about": "A calculated cycle of thermal atomic layer deposition (ALD), in growth on one face of the film itself, so it says nothing of nucleation on another material. Its values are calculated, and use a measurement only where they say so. The precursor and the process may never have been tried, and volatility wasn't calculated. * marks an adsorbed species, (g) a gas and (s) a solid. Formulas show which atoms are joined, and no multiple bonds.", "caveat": "In rev-vdW-DF2's tests of this slab with Cl, CO and an adatom, a finer k-mesh than the energies' moved an energy of adsorption by up to 0.009 eV (0.5%), a wider cell (where the site was the same) by 0.02 eV (0.9%), and more held layers by 0.06 eV (3.3%), where the percentages are of those energies' mean size. This face is as it was cut. A real clean Ir(100) takes on a denser, nearly hexagonal top layer, which many adsorbates undo, and which wasn't calculated.", "series": ["Thermal ALD on Ir(100) with O3, in which the metal's precursor changes", "Thermal ALD on Ir(100) from Ir(cod)Cp, in which the co-reactant changes", "Thermal ALD from Ir(cod)Cp and O3, in which the film or its face changes"], "conditions": "Ir(cod)Cp at 10 Pa for 2 s, then O3 at 100 Pa for 10 s, each followed by 5 s in vacuum.", "method": {"slab": "The slab was cut from the crystal at rev-vdW-DF2's lattice (a = 3.859 Å), and is 7.7 Å thick, with its lowest 60% of atoms held. In rev-vdW-DF2 its surface energy is 22% above that of the lowest face that was tried, (111).", "dft": "Plane-wave PAW DFT in our DFT code. Each adsorbed fragment and each step was calculated alone on a slab about 11 to 14 Å wide. Learned potentials proposed poses and paths, and rev-vdW-DF2 gave the structures and the adsorbates' harmonic vibrations. r²SCAN+rVV10, optB88-vdW and RPBE are single points on those. optB88-vdW is close kin to rev-vdW-DF2, so their agreement shows little. RPBE has no dispersion, and can leave a molecule unbound on those structures, which acts as a false barrier to its landing, so its kinetics means little for bulky precursors.", "network": "The steps were listed by rule: the loss of each ligand, the scissions of small fragments, chosen transfers of H and of ligands, and the ways to volatile products. A step outside that list may be faster. A metal complex or silane that any of our cycles doses is taken only in the pose in which it lands, even where a step makes it on the face. Some have a form that is lower by 0.2 to about 2 eV, so such a step can be far too slow. A larger ligand breaks down only by the one or two routes that a rough search with the learned potential PET-MAD found easiest, and takes H in one order. That choice matters: for one Ru precursor, adding other cycles' carbon fragments cut the growth 7 to 600 times, and the precursor's own deposition thousands of times.", "rates": "Harmonic transition-state theory, on the adsorbates' own modes less a saddle's lowest, with those under 50 cm⁻¹ raised to that, and ideal gases with their full entropy. There's no tunnelling, and equivalent paths count once. Diffusion and a molecule's landing in its adsorbed state are assumed to have no barrier. An atom joins or leaves a solid, with no barrier, as a bare adatom. On a flat face a lone one usually lies well above the solid, so the last ligand may leave more easily at a real step or island. A metal atom can also do so with one of the face's O, as at a kink, and in a further run with one halogen. Either can give etching, which may or may not be real. Where DFT's layers of a compound film's own elements, or of Al or Zn, gather into islands, atoms also pass straight between those and the solids, which can speed etching as well as growth, though a step's values are a lone adatom's. Other atoms first have to leave theirs.", "simulation": "Our own mean-field rate equations, with 15 sites a nm² and nothing fitted to measurements, ran from the clean face for up to 100 cycles. Residues can go on building up for thousands, so even a growth that isn't marked as still changing may later fall, or stop. By-products never return, one with a metal, Si or B but no C or H leaves no faster than its vapour pressure in that functional allows (where it isn't also a reactant, and the calculated solids and 100 Pa of O2 can make it up; RPBE's is often many powers of ten above the others', and can give false etching), and the face keeps its structure. In a cycle, residues stay on top and block the face, and a solid that their chemical potentials favour is only noted. The precursor was also run by itself, on the steps that all its cycles on this face share, and once more with its metal's carbides, nitrides, oxides and phosphides free to grow and one atomic layer of the film within reach. Any carbon of its own can also become graphite, with no barrier, in a third such run, and in no other. In those three its own O, and its N except on a nitride, are crowded as its other fragments are. No other solid has a surface of its own, so the model can miss the growth of an oxide that ends a real window. The cycles ended sooner only where they repeated exactly, or were very slow to integrate. Any others are marked as still changing if their deposit varied by over 5% plus 0.005 atoms a nm² in the last 30, unless they swing. A swing's mean can depend on the time steps. Bare foreign adatoms that are under 1e-20 a site name no solid, unless the face also holds islands of them, or bare carbon chains.", "crowding": "A fragment's binding weakens as in DFT's layers of it, or of one with the same two or more atoms other than H, and steeply beyond the densest, which a small cell can make too sharp for a large ligand. Any other, and NH3, is raised by the layer's spreading pressure times its van der Waals footprint, and if it's volatile by at most its binding. Any attraction in DFT's layers is left out, unless single atoms gather into islands. A gas with a calculated vapour pressure counts as volatile above 1e-4 Pa, a sharp switch that can itself start or stop the growth. Only this cycle's own layers lend their curves, so another cycle on this face may crowd the same fragment differently. A molecule that may lie on top of the layer takes almost no room, so one that evaporates slowly can pile up past a layer. A metal complex's saddle is raised as its reactants are, and any other by the mean of its two sides. There are no hydrogen bonds between unlike species, so NH3 and H2O are hindered too much. In 5678 of our rev-vdW-DF2 calculations of a fragment or a saddle in a layer of another, made after this rule was chosen, the mean rise was 0.52 eV, and 0.80 eV by this rule, whose mean error was 0.50 eV (77% of the rises' mean size). 40% of those layers were of O, CO, Cl or F, and 75% on pure metals. A full layer can jam, since a step's products need their whole size in it, which can give a false lack of growth. Growth can be very sensitive to those sizes: making one residue 7% smaller cut one cycle's a hundredfold, and giving fragments that differ only in H their own sizes, in place of one, moved some onsets by over 200 K, in several functionals alike. The model also assumes that H crowds only H, that bare metal atoms crowd only each other, that a co-reactant's own O, N, halogen, Si, B, Al or Zn species crowd only each other (but for O beside a halide or oxide precursor), and that all the rest crowd each other. In DFT's layers those groups do crowd each other. The assumption stands in for a real layer's defects and for reactions on top of it, so the groups' amounts can add up to more than a real face holds. One further run has a single group. Where a layer was calculated in two cells, and its lone fragment binds more strongly in the wider one than in the narrower, that gain is left out, as is any smaller repulsion."}, "checks_against_measurements": ["This model missed our pass mark against published processes (70% of each outcome right, and temperatures within 50 K, better than guessing their median and 75% in order). So did an earlier version, whose cases guided its changes. It ran at its own doses, on flat faces, and is fitted to no case, but wasn't built blind to any. Growth counted, self-limited or not, at any temperature that the paper tried, unless one foreign solid stayed favoured. The figures are rev-vdW-DF2's. Its new cases are too few for a pass. Of 6 processes that grew the metal, it grew it in 3, but all of those are just old cases with one more dose. In 6 that grew an oxide or a nitride, it grew no metal, but nothing else either. For 7 precursors, its temperatures of decomposition were a mean 219 K from the published ones (42% of the absolute temperature; +162 K with its sign), or 120 K (23%; +40 K) if their carbon can become graphite, against 85 K for guessing their median. Many of the published ones are only upper bounds, and one is disputed. On the old cases, which are no test of the changes, it grew the metal in 19 of the 24 that did (RPBE in 4, and rev-vdW-DF2 in 2 if every adsorbate crowds every other), and wrongly in 3 of the 11 that didn't. It was off by 78 K (16%; +58 K) in 18 lowest reported temperatures of growth, against 47 K for guessing, and by 267 K (50%; +255 K) in 8 of decomposition, or 126 K (24%; +37 K) with graphite, against 86 K. Temperatures outside 50 to 650 °C count as those ends, and without graphite 9 of the 15 precursors didn't decompose below 650 °C. Most of the processes that grew the metal burn the ligands of Ru, Rh or Ir, and none confirms the model's growth from a chloride, or of a silicide or an aluminide.", "The model also missed our pass mark on published processes for Co, Cu, Ni, Pt, W and four nitrides, with no silicide or aluminide among them. They were listed beforehand, but the model was then changed after runs on closely related cycles, and a few weren't calculated. In rev-vdW-DF2 it grew the metal in 13 of 15 that did (7 if every adsorbate crowds every other, and 4 in RPBE), though two of those were only a Cu precursor's own decomposition. The count stayed at 13 until more of nitrogen's steps were added, which made it 14, but that came after these results had been seen, so the gain is no test. It grew the metal in just 2 of 12 more that had been set aside as poorer tests. It grew a conducting nitride in 2 of 10 that did, and only from 450 °C. Of 28 that gave an oxide, another nitride or nothing, it wrongly grew the conductor in 11 (4 with that crowding), and nothing in 14. With O₂ or O₃ as the only co-reactant, all 12 processes of Co, Cu, Ni and W really gave oxides, but it gave the metal in 7. It was off by a mean 122 K (23% of the absolute temperature; +89 K with its sign) in 11 lowest reported temperatures of growth, most of all on the nitrides, against 79 K for guessing their median. In 11 temperatures of decomposition, many only bounds and none on Cu or Ni, it was off by 264 K (51%; +264 K), or 135 K (26%; +84 K) with graphite, against 66 K. Those figures count as 650 °C the 2 that didn't grow below that, and the 7 that didn't decompose (1 with graphite).", "Against the tabulated enthalpies of 26 whole reactions of 12 precursors (halides, carbonyls and RuO₄), for each molecule of precursor, the mean absolute error was 1.57 eV (47% of the mean size) in rev-vdW-DF2, 1.59 (47%) in r²SCAN+rVV10, 1.94 (57%) in optB88-vdW and 1.76 (52%) in RPBE. Every one was too far uphill in every method, so the methods' spread doesn't show this error. VASP repeated three of them in all but RPBE, and was a further 0.05 to 0.36 eV uphill (2% to 13% of the error). In rev-vdW-DF2, 93 differences between them of over 0.3 eV (5.1 on average) were 15% off, and 95% had the right sign. So rev-vdW-DF2 missed our pass mark (0.5 eV and 15%). For 3 that burn two precursors' ligands, the mean absolute error was 5.53 eV (8.9% of the mean size) in rev-vdW-DF2, 4.46 (7.1%) in r²SCAN+rVV10, 5.67 (9.1%) in optB88-vdW and 4.88 (7.8%) in RPBE. So rev-vdW-DF2 missed our pass mark (the same).", "Against 15 barriers of small molecules on Ru, Rh, Ir and NiAl, derived from measurements (three are those of functionals that match molecular beams, one of them RPBE), the mean absolute error was 0.41 eV (46% of the mean size) in rev-vdW-DF2, 0.50 (55%) in r²SCAN+rVV10, 0.35 (39%) in optB88-vdW and 0.16 (18%) in RPBE. On average rev-vdW-DF2 put the 7 from the gas 0.56 eV (77%) too low, the 5 splittings on the surface 0.29 eV (31%) too low and the 3 recombinations 0.28 eV (22%) too high. In rev-vdW-DF2, 29 differences between them of over 0.2 eV (0.87 on average) were 58% off, and 86% had the right sign. So rev-vdW-DF2 missed our pass mark (0.2 eV and 25%, with differences under 50% off and 85% right in sign). RPBE met it. Trends between faces are barely tested. No measured case had a halogen, a precursor or a large ligand, or was on Mo or a silicide.", "Against 9 binding energies of H, O and small molecules on Ru, Rh and Ir, derived from measurements, the mean absolute error was 0.33 eV (29% of the mean size) in rev-vdW-DF2, 0.49 (43%) in r²SCAN+rVV10, 0.33 (29%) in optB88-vdW and 0.29 (25%) in RPBE. In rev-vdW-DF2, all of them were too strong. RPBE's error is mostly that of NH₃ and two alkanes, which it binds too weakly or not at all. In rev-vdW-DF2, 7 differences between them of over 0.2 eV (0.61 on average) were 25% off, and 100% had the right sign. So rev-vdW-DF2 missed our pass mark (0.2 eV and 25%, with differences under 50% off and 85% right in sign). Trends between faces are barely tested. No measured case had a halogen, a precursor or a large ligand, or was on Mo or a compound."], "this_network": {"fragments": 161, "steps": {"with a saddle": 262, "with no saddle on their lowest proposed path": 4, "with an estimated top": 8, "dropped, since a fragment of theirs falls apart by itself": 2, "left out for want of a value": 1}, "layers": 13, "left_out": ["C2H5* → CH3* + CH2*"]}, "how_steps_are_given": "Each functional's list is the reaction energy and the barrier (electronic, in eV), and log10 of the rate constant per second at 200, 300 and 400 °C. All are for the bare face, and count from reactants that lie apart, so crowding changes them. A rate is the constant times each reactant's coverage, and a landing's is for one site at its dose's pressure. The bonds and the prefactor are rev-vdW-DF2's, and the prefactor goes with the electronic barrier at 300 °C. The lists of fastest steps rank only scissions, chosen transfers and desorption, and not additions or most other reverse steps, which may be faster.", "cycle": {"simulation": "rev-vdW-DF2's at 300 °C", "outcome": "self-limited growth", "its last cycle's balance for each Ir atom, to two figures, without traces but with side reactions, which an endless supply of gas can make huge": "Ir(cod)Cp(g) + 8.5e+06 O3(g) → Ir(s) + 13 CO2(g) + 0.06 CO(g) + 0.89 H2(g) + 1.3e+07 O2(g) + 7.7 H2O(g)", "route": "One closed route along that cycle's net flows, for one unit of Ir. Others run beside it, so its net reaction needn't be the balance.", "net": {"reaction": "Ir(cod)Cp(g) + 69/2 O3(g) → Ir(s) + 13 CO2(g) + 69/2 O2(g) + 17/2 H2O(g)", "electronic energy, and free energy at 200, 300 and 400 °C with each gas at 1 bar, in eV": {"rev-vdW-DF2": [-117.51, -131.35, -134.37, -137.3], "r²SCAN+rVV10": [-133.8, -147.64, -150.65, -153.59], "optB88-vdW": [-119.33, -133.17, -136.18, -139.12], "RPBE": [-122.45, -136.29, -139.31, -142.24]}, "agreement": "The functionals agree on the sign at 300 °C, where they differ by up to 16.28 eV, or 12% of its mean size.", "by_other_methods": {"about": "Enthalpy at 298 K, partly from measurement. The gases and the solid's free atoms are in each method, in Gaussians, with rev-vdW-DF2's vibrations. The atoms condense by their elements' measured enthalpies of sublimation (CRC Handbook, 2000), and a compound forms from its elements in rev-vdW-DF2. It has no spin–orbit coupling, whose lowering of a heavy atom would put deposition further downhill. No rate or simulation uses it. Against the tabulated enthalpies of 12 reductions of gaseous halides and oxides by H₂, the mean absolute error was 0.46 eV (20% of the mean size) in ωB97M-V, 0.55 (23%) in ωB97M(2) and 0.35 (15%) in CCSD(T). So ωB97M-V missed our pass mark (0.5 eV and 15%). On the 26 reactions by which the slabs' methods were checked, the mean absolute error was 0.72 eV (21% of the mean size) in ωB97M-V, 0.85 (25%) in ωB97M(2) and 0.32 (9.4%) in CCSD(T). On the 3 that burn ligands, the mean absolute error was 1.68 eV (2.7% of the mean size) in ωB97M-V, 1.68 (2.7%) in ωB97M(2) and 0.32 (2.1%) in CCSD(T) (on the 1 that gave a value). No scored case had Rh or Ir.", "enthalpy_at_25_°C_eV": {"CCSD(T)": -129.86, "ωB97M-V": -140.23, "ωB97M(2)": -138.35}}}, "doses": [{"dose": "Ir(cod)Cp", "sum": "Ir(cod)Cp(g) + 15/2 O* → Ir(s) + CCHCHCCCHCHC* + CHCCCH* + CO2(g) + 11/2 H2O(g)", "steps": [{"step": "Ir(cod)Cp(g) → Ir(cod)(Cp)*", "rev-vdW-DF2": [-1.78, 0.0, 3.6, 3.6, 3.5], "r²SCAN+rVV10": [-2.21, 0.0, 3.6, 3.6, 3.5], "optB88-vdW": [-1.71, 0.0, 3.6, 3.6, 3.5], "RPBE": [-0.07, 0.0, -0.5, -0.5, -0.5]}, {"step": "Ir(cod)(Cp)* + O* → Ir(cod)* + cyclo[CH(O)CHCHCHCH]*", "note": "Its top isn't a converged saddle, but is held where a learned potential's was.", "rev-vdW-DF2": [-3.19, 0.15, 10.9, 11.1, 11.3], "r²SCAN+rVV10": [-3.45, 0.14, 11.0, 11.2, 11.3], "optB88-vdW": [-3.2, 0.14, 11.0, 11.2, 11.3], "RPBE": [-2.48, 0.11, 11.4, 11.5, 11.6], "log10_prefactor": 12.4}, {"step": "Ir(cod)* → Ir(cyclo[CCH2CH2CHCHCH2CH2CH])* + H*", "rev-vdW-DF2": [-0.24, 0.55, 8.3, 9.1, 9.6], "r²SCAN+rVV10": [-0.46, 0.46, 9.3, 9.9, 10.3], "optB88-vdW": [-0.04, 0.7, 6.7, 7.7, 8.4], "RPBE": [0.33, 0.92, 4.4, 5.8, 6.8], "bonds_at_the_saddle": "C–H 1.43 Å", "log10_prefactor": 13.9}, {"step": "Ir(cyclo[CCH2CH2CHCHCH2CH2CH])* → Ir* + cyclo[CCH2CH2CHCHCH2CH2CH]*", "note": "In DFT further bonds parted beyond its top.", "rev-vdW-DF2": [0.47, 2.0, 3.9, 5.3], "r²SCAN+rVV10": [0.46, 1.11, 2.6, 4.5, 5.7], "optB88-vdW": [0.44, 1.26, 1.0, 3.1, 4.6], "RPBE": [0.76, 1.67, -3.3, -0.5, 1.6], "bonds_at_the_saddle": "Ir–C 2.31 Å", "log10_prefactor": 14.2}, {"step": "cyclo[CCH2CH2CHCHCH2CH2CH]* → cyclo[CCCH2CH2CHCHCH2CH2]* + H*", "rev-vdW-DF2": [-0.8, 0.12, 12.7, 12.8, 12.8], "r²SCAN+rVV10": [-0.87, 0.08, 13.0, 13.0, 13.1], "optB88-vdW": [-0.7, 0.16, 12.2, 12.4, 12.5], "RPBE": [-0.66, 0.16, 12.2, 12.3, 12.5], "bonds_at_the_saddle": "C–H 1.45 Å", "log10_prefactor": 13.8}, {"step": "cyclo[CCCH2CH2CHCHCH2CH2]* → cyclo[CCCH2CH2CCHCH2CH2]* + H*", "rev-vdW-DF2": [-0.44, 0.19, 11.9, 12.1, 12.3], "r²SCAN+rVV10": [-0.63, 0.16, 12.3, 12.4, 12.5], "optB88-vdW": [-0.42, 0.26, 11.2, 11.6, 11.8], "RPBE": [-0.45, 0.26, 11.2, 11.5, 11.8], "bonds_at_the_saddle": "C–H 1.53 Å", "log10_prefactor": 13.8}, {"step": "cyclo[CCCH2CH2CCHCH2CH2]* → cyclo[CCCH2CH2CCCH2CH2]* + H*", "rev-vdW-DF2": [-0.57, 0.11, 12.9, 12.9, 12.9], "r²SCAN+rVV10": [-0.53, 0.2, 11.9, 12.1, 12.2], "optB88-vdW": [-0.5, 0.18, 12.1, 12.2, 12.4], "RPBE": [-0.44, 0.22, 11.7, 11.9, 12.1], "bonds_at_the_saddle": "C–H 1.46 Å", "log10_prefactor": 13.9}, {"step": "cyclo[CCCH2CH2CCCH2CH2]* → cyclo[CCCH2CH2CCCH2CH]* + H*", "rev-vdW-DF2": [-0.18, 0.83, 6.0, 7.3, 8.2], "r²SCAN+rVV10": [-0.3, 0.66, 7.8, 8.8, 9.4], "optB88-vdW": [-0.1, 0.91, 5.2, 6.6, 7.6], "RPBE": [-0.09, 0.88, 5.4, 6.8, 7.8], "bonds_at_the_saddle": "C–H 1.55 Å", "log10_prefactor": 14.6}, {"step": "cyclo[CCCH2CH2CCCH2CH]* → cyclo[CCCH2CH2CCCHCH]* + H*", "rev-vdW-DF2": [-0.14, 1.13, 3.8, 5.6, 6.9], "r²SCAN+rVV10": [-0.26, 1.06, 4.6, 6.3, 7.5], "optB88-vdW": [-0.09, 3.3, 5.2, 6.6], "RPBE": [-0.09, 1.17, 3.4, 5.3, 6.6], "bonds_at_the_saddle": "C–H 1.55 Å", "log10_prefactor": 15.6}, {"step": "cyclo[CCCH2CH2CCCHCH]* → cyclo[CCCH2CHCCCHCH]* + H*", "rev-vdW-DF2": [-0.08, 0.92, 4.6, 6.1, 7.1], "r²SCAN+rVV10": [-0.2, 0.89, 4.9, 6.3, 7.3], "optB88-vdW": [0.0, 1.01, 3.6, 5.3, 6.4], "RPBE": [0.04, 1.05, 3.3, 5.0, 6.2], "bonds_at_the_saddle": "C–H 1.35 Å", "log10_prefactor": 14.2}, {"step": "cyclo[CCCH2CHCCCHCH]* → CCH2CHCCCHCHC*", "rev-vdW-DF2": [-0.76, 1.25, 1.0, 3.2, 4.8], "r²SCAN+rVV10": [-0.9, 1.35, -0.1, 2.3, 4.0], "optB88-vdW": [-0.79, 1.19, 1.7, 3.8, 5.3], "RPBE": [-0.77, 1.22, 1.3, 3.5, 5.1], "bonds_at_the_saddle": "C–C 2.02 Å", "log10_prefactor": 14.2}, {"step": "CCH2CHCCCHCHC* → CCHCHCCCHCHC* + H*", "rev-vdW-DF2": [-0.18, 0.79, 6.2, 7.4, 8.3], "r²SCAN+rVV10": [-0.28, 0.78, 6.3, 7.5, 8.4], "optB88-vdW": [-0.1, 0.87, 5.3, 6.7, 7.7], "RPBE": [-0.06, 0.89, 5.1, 6.5, 7.5], "bonds_at_the_saddle": "C–H 1.47 Å", "log10_prefactor": 14.4}, {"step": "cyclo[CH(O)CHCHCHCH]* → cyclo[CCHCH(O)CHCH]* + H*", "rev-vdW-DF2": [0.3, 0.88, 5.6, 7.0, 7.9], "r²SCAN+rVV10": [0.24, 0.88, 5.6, 6.9, 7.9], "optB88-vdW": [0.4, 0.99, 4.4, 6.0, 7.1], "RPBE": [0.4, 0.97, 4.6, 6.2, 7.2], "bonds_at_the_saddle": "C–H 1.60 Å", "log10_prefactor": 14.7}, {"step": "cyclo[CCHCH(O)CHCH]* → cyclo[CCCHCH(O)CH]* + H*", "rev-vdW-DF2": [-0.09, 0.49, 9.1, 9.9, 10.4], "r²SCAN+rVV10": [-0.14, 0.48, 9.2, 9.9, 10.4], "optB88-vdW": [-0.04, 0.54, 8.6, 9.4, 10.0], "RPBE": [-0.04, 0.52, 8.7, 9.5, 10.1], "bonds_at_the_saddle": "C–H 1.57 Å", "log10_prefactor": 14.1}, {"step": "cyclo[CCCHCH(O)CH]* → CHCCCHCHO*", "rev-vdW-DF2": [-0.38, 1.05, 3.2, 5.1, 6.4], "r²SCAN+rVV10": [-0.46, 1.13, 2.4, 4.4, 5.8], "optB88-vdW": [-0.36, 1.01, 3.6, 5.4, 6.7], "RPBE": [-0.45, 0.94, 4.4, 6.1, 7.2], "bonds_at_the_saddle": "C–C 2.31 Å", "log10_prefactor": 14.3}, {"step": "CHCCCHCHO* → CHCCCHCO* + H*", "rev-vdW-DF2": [-0.3, 0.64, 7.8, 8.9, 9.6], "r²SCAN+rVV10": [-0.33, 0.7, 7.1, 8.3, 9.1], "optB88-vdW": [-0.27, 0.65, 7.7, 8.7, 9.5], "RPBE": [-0.4, 0.48, 9.5, 10.2, 10.8], "bonds_at_the_saddle": "C–H 1.34 Å", "log10_prefactor": 14.5}, {"step": "CHCCCHCO* → CHCCCH* + CO*", "rev-vdW-DF2": [-1.22, 0.36, 9.8, 10.4, 10.8], "r²SCAN+rVV10": [-1.37, 0.33, 10.0, 10.6, 11.0], "optB88-vdW": [-1.22, 0.39, 9.5, 10.1, 10.6], "RPBE": [-1.36, 0.3, 10.4, 10.9, 11.3], "bonds_at_the_saddle": "C–C 1.69 Å", "log10_prefactor": 13.5}, {"step": "Ir* → Ir(s)", "reaction_energy_eV": {"rev-vdW-DF2": -0.85, "r²SCAN+rVV10": -0.91, "optB88-vdW": -0.74, "RPBE": -0.7}}, {"step": "CO* + O* → CO2*", "rev-vdW-DF2": [0.86, 0.95, 2.3, 4.0, 5.2], "r²SCAN+rVV10": [0.84, 1.04, 1.4, 3.3, 4.6], "optB88-vdW": [0.95, 1.0, 1.4, 3.2, 4.5], "RPBE": [1.14, 1.14, -0.6, 1.6, 3.1], "bonds_at_the_saddle": "C–O 1.71 Å", "log10_prefactor": 12.4}, {"step": "CO2* → CO2(g)", "rev-vdW-DF2": [0.3, 0.3, 13.0, 13.1, 13.1], "r²SCAN+rVV10": [0.59, 0.59, 10.5, 11.6, 12.3], "optB88-vdW": [0.24, 0.24, 13.0, 13.1, 13.1], "RPBE": [-0.64, 0.0, 13.0, 13.1, 13.1], "log10_prefactor": 15.7}, {"step": "H* + O* → OH*", "times": "11", "rev-vdW-DF2": [-0.02, 0.82, 5.0, 6.5, 7.5], "r²SCAN+rVV10": [-0.02, 0.93, 3.8, 5.5, 6.7], "optB88-vdW": [-0.04, 0.86, 4.6, 6.1, 7.2], "RPBE": [-0.07, 0.84, 4.8, 6.2, 7.3], "bonds_at_the_saddle": "O–H 1.40 Å", "log10_prefactor": 13.6}, {"step": "2 OH* → H2O* + O*", "times": "11/2", "rev-vdW-DF2": [0.47, 0.47, 9.8, 10.8, 11.4], "r²SCAN+rVV10": [0.59, 0.59, 8.5, 9.7, 10.6], "optB88-vdW": [0.47, 0.47, 9.8, 10.8, 11.3], "RPBE": [0.35, 0.35, 10.9, 11.2, 11.5], "bonds_at_the_saddle": "O–H 1.22 Å, H–O 1.22 Å", "log10_prefactor": 14.9}, {"step": "H2O* → H2O(g)", "times": "11/2", "rev-vdW-DF2": [0.56, 0.56, 9.5, 10.3, 10.9], "r²SCAN+rVV10": [0.72, 0.72, 7.8, 9.0, 9.7], "optB88-vdW": [0.56, 0.56, 9.5, 10.3, 10.9], "RPBE": [0.14, 0.14, 13.0, 13.1, 13.1], "log10_prefactor": 15.3}]}, {"dose": "O3", "sum": "CCHCHCCCHCHC* + CHCCCH* + 69/2 O3(g) → 12 CO2(g) + 69/2 O2(g) + 3 H2O(g) + 15/2 O*", "steps": [{"step": "CCHCHCCCHCHC* → CHCHCCCHCHC* + C*", "rev-vdW-DF2": [-0.45, 1.45, -1.2, 1.4, 3.2], "r²SCAN+rVV10": [-0.53, 1.59, -2.7, 0.2, 2.2], "optB88-vdW": [-0.36, 1.48, -1.5, 1.2, 3.0], "RPBE": [-0.43, 1.39, -0.5, 2.0, 3.7], "bonds_at_the_saddle": "C–C 2.02 Å", "log10_prefactor": 14.2}, {"step": "CHCHCCCHCHC* → CCHCHCC* + C2H2*", "rev-vdW-DF2": [-0.05, 1.35, -0.7, 1.7, 3.4], "r²SCAN+rVV10": [-0.14, 1.39, -1.1, 1.4, 3.2], "optB88-vdW": [-0.06, 1.36, -0.9, 1.6, 3.3], "RPBE": [-0.1, 1.36, -0.9, 1.6, 3.3], "bonds_at_the_saddle": "C–C 2.02 Å", "log10_prefactor": 13.6}, {"step": "CCHCHCC* → CCHCHC* + C*", "rev-vdW-DF2": [-0.43, 1.38, -0.4, 2.0, 3.8], "r²SCAN+rVV10": [-0.5, 1.5, -1.7, 1.0, 2.9], "optB88-vdW": [-0.3, 1.49, -1.6, 1.1, 3.0], "RPBE": [-0.45, 1.35, -0.1, 2.3, 4.0], "bonds_at_the_saddle": "C–C 1.87 Å", "log10_prefactor": 14.2}, {"step": "O3(g) → O2* + O*", "times": "69/2", "note": "No minimum was found for O3*, whose pieces stand for it.", "rev-vdW-DF2": [-5.43, 0.0, 5.1, 5.0, 5.0], "r²SCAN+rVV10": [-5.93, 0.0, 5.1, 5.0, 5.0], "optB88-vdW": [-5.52, 0.0, 5.1, 5.0, 5.0], "RPBE": [-4.49, 0.0, 5.1, 5.0, 5.0]}, {"step": "O2* → O2(g)", "times": "69/2", "rev-vdW-DF2": [2.0, 2.0, -4.0, -0.4, 2.1], "r²SCAN+rVV10": [1.94, 1.94, -3.5, 0.0, 2.5], "optB88-vdW": [2.02, 2.02, -4.3, -0.6, 1.9], "RPBE": [1.32, 1.32, 3.2, 5.5, 7.1], "log10_prefactor": 17.1}, {"step": "CHCCCH* + O* → CHCCCHO*", "rev-vdW-DF2": [1.47, -2.9, -0.2, 1.8], "r²SCAN+rVV10": [0.36, 1.51, -3.4, -0.6, 1.4], "optB88-vdW": [0.39, 1.46, -2.8, -0.1, 1.8], "RPBE": [0.43, 1.5, -3.3, -0.5, 1.5], "bonds_at_the_saddle": "C–O 1.93 Å", "log10_prefactor": 12.7}, {"step": "CHCCCHO* → CHCCCO* + H*", "rev-vdW-DF2": [-0.18, 0.64, 8.5, 9.4, 10.1], "r²SCAN+rVV10": [-0.11, 0.79, 6.8, 8.1, 9.0], "optB88-vdW": [-0.14, 0.67, 8.1, 9.1, 9.8], "RPBE": [-0.4, 0.38, 11.2, 11.7, 12.1], "bonds_at_the_saddle": "C–H 1.42 Å", "log10_prefactor": 15.0}, {"step": "CHCCCO* → CHCC* + CO*", "rev-vdW-DF2": [-0.63, 0.49, 8.5, 9.4, 10.0], "r²SCAN+rVV10": [-0.78, 0.45, 8.9, 9.7, 10.3], "optB88-vdW": [-0.72, 0.43, 9.1, 9.9, 10.4], "RPBE": [-0.73, 0.45, 8.8, 9.6, 10.2], "bonds_at_the_saddle": "C–C 2.04 Å", "log10_prefactor": 13.6}, {"step": "CCHCHC* + O* → CCHCHCO*", "rev-vdW-DF2": [-0.09, 1.01, 1.8, 3.6, 4.9], "r²SCAN+rVV10": [0.03, 1.08, 1.0, 3.0, 4.4], "optB88-vdW": [-0.21, 0.92, 2.7, 4.4, 5.6], "RPBE": [-0.31, 1.05, 1.4, 3.3, 4.7], "bonds_at_the_saddle": "C–O 2.13 Å", "log10_prefactor": 12.5}, {"step": "CCHCHCO* → CHCHC* + CO*", "rev-vdW-DF2": [-0.69, 0.79, 5.3, 6.8, 7.8], "r²SCAN+rVV10": [-0.83, 0.75, 5.7, 7.1, 8.0], "optB88-vdW": [-0.7, 0.82, 5.0, 6.5, 7.5], "RPBE": [-0.8, 0.77, 5.5, 6.9, 7.9], "bonds_at_the_saddle": "C–C 1.65 Å", "log10_prefactor": 13.7}, {"step": "CHCHC* + O* → CHCHCO*", "rev-vdW-DF2": [-0.12, 0.76, 4.9, 6.2, 7.2], "r²SCAN+rVV10": [-0.05, 0.88, 3.6, 5.2, 6.3], "optB88-vdW": [-0.09, 0.78, 4.6, 6.0, 7.0], "RPBE": [-0.29, 0.82, 4.2, 5.7, 6.8], "bonds_at_the_saddle": "C–O 2.00 Å", "log10_prefactor": 12.9}, {"step": "CHCHCO* → C2H2* + CO*", "rev-vdW-DF2": [-1.49, 0.05, 12.3, 12.4, 12.5], "r²SCAN+rVV10": [-1.59, 0.04, 12.5, 12.6, 12.6], "optB88-vdW": [-1.53, 0.07, 12.2, 12.3, 12.3], "RPBE": [-1.63, 0.05, 12.3, 12.4, 12.5], "bonds_at_the_saddle": "C–C 1.70 Å", "log10_prefactor": 12.9}, {"step": "CHCC* + O* → CCCHO*", "rev-vdW-DF2": [-0.39, 0.49, 7.5, 8.3, 9.0], "r²SCAN+rVV10": [-0.4, 0.56, 6.7, 7.7, 8.4], "optB88-vdW": [-0.33, 0.5, 7.3, 8.2, 8.9], "RPBE": [-0.37, 0.53, 7.0, 8.0, 8.7], "bonds_at_the_saddle": "C–O 2.09 Å", "log10_prefactor": 12.6}, {"step": "CCCHO* → HCO* + C2*", "rev-vdW-DF2": [0.11, 0.86, 4.4, 5.9, 7.0], "r²SCAN+rVV10": [0.11, 0.95, 3.4, 5.1, 6.4], "optB88-vdW": [0.06, 0.8, 5.1, 6.5, 7.5], "RPBE": [0.12, 0.76, 5.4, 6.8, 7.8], "bonds_at_the_saddle": "C–C 2.14 Å", "log10_prefactor": 13.5}, {"step": "C2H2* + O* → CHCHO*", "times": "2", "rev-vdW-DF2": [0.42, 1.32, -1.3, 1.1, 2.9], "r²SCAN+rVV10": [0.38, 1.36, -1.8, 0.8, 2.6], "optB88-vdW": [1.33, -1.4, 1.1, 2.8], "RPBE": [0.44, 1.35, -1.7, 0.8, 2.6], "bonds_at_the_saddle": "C–O 1.91 Å", "log10_prefactor": 12.7}, {"step": "CHCHO* → HCO* + CH*", "times": "2", "rev-vdW-DF2": [-0.62, 1.0, 3.1, 4.8, 6.1], "r²SCAN+rVV10": [-0.67, 1.11, 1.9, 3.9, 5.3], "optB88-vdW": [-0.52, 1.01, 3.0, 4.8, 6.1], "RPBE": [-0.6, 0.88, 4.4, 5.9, 7.0], "bonds_at_the_saddle": "C–C 1.88 Å", "log10_prefactor": 13.7}, {"step": "HCO* → CO* + H*", "times": "5", "rev-vdW-DF2": [-0.87, 0.71, 7.1, 8.4, 9.3], "r²SCAN+rVV10": [-0.95, 0.84, 5.7, 7.2, 8.3], "optB88-vdW": [-0.91, 0.65, 7.7, 8.9, 9.7], "RPBE": [-1.19, 10.3, 11.0, 11.5], "bonds_at_the_saddle": "C–H 1.17 Å", "log10_prefactor": 14.6}, {"step": "C2* + O* → CCO*", "rev-vdW-DF2": [-0.97, 1.53, -3.1, -0.3, 1.7], "r²SCAN+rVV10": [-0.92, 1.62, -4.1, -1.1, 1.0], "optB88-vdW": [-0.93, 1.59, -3.7, -0.8, 1.3], "RPBE": [-1.27, 1.52, -3.0, -0.2, 1.8], "bonds_at_the_saddle": "C–O 1.86 Å", "log10_prefactor": 13.2}, {"step": "CCO* → CO* + C*", "rev-vdW-DF2": [-0.96, 0.61, 6.7, 7.8, 8.5], "r²SCAN+rVV10": [-1.12, 0.61, 6.7, 7.8, 8.5], "optB88-vdW": [-0.95, 0.65, 6.3, 7.4, 8.2], "RPBE": [-1.0, 0.6, 6.8, 7.8, 8.5], "bonds_at_the_saddle": "C–C 1.79 Å", "log10_prefactor": 13.1}, {"step": "CH* + O* → HCO*", "times": "2", "rev-vdW-DF2": [0.26, 0.91, 2.9, 4.6, 5.8], "r²SCAN+rVV10": [0.32, 1.0, 1.9, 3.8, 5.1], "optB88-vdW": [0.23, 0.84, 3.7, 5.2, 6.3], "RPBE": [0.28, 0.93, 2.7, 4.4, 5.7], "bonds_at_the_saddle": "C–O 1.99 Å", "log10_prefactor": 12.6}, {"step": "C* + O* → CO*", "times": "3", "rev-vdW-DF2": [-0.7, 1.42, -2.4, 0.2, 2.1], "r²SCAN+rVV10": [-0.64, 1.54, -3.7, -0.9, 1.2], "optB88-vdW": [-0.81, 1.34, -1.6, 0.9, 2.7], "RPBE": [-1.04, 1.44, -2.6, 0.1, 2.0], "bonds_at_the_saddle": "C–O 2.00 Å", "log10_prefactor": 12.7}, {"step": "CO* + O* → CO2*", "times": "12", "values": "as above"}, {"step": "CO2* → CO2(g)", "times": "12", "values": "as above"}, {"step": "H* + O* → OH*", "times": "6", "values": "as above"}, {"step": "2 OH* → H2O* + O*", "times": "3", "values": "as above"}, {"step": "H2O* → H2O(g)", "times": "3", "values": "as above"}]}]}, "competing_reactions": {"fastest_steps_of_each_reactant_and_ligand": {"Ir(cod)(Cp)*": [{"step": "Ir(cod)(Cp)* + O* → Ir(cod)* + cyclo[CH(O)CHCHCHCH]*", "values": "as above"}, {"step": "Ir(cod)(Cp)* → Ir(cod)* + (Cp)*", "note": "Its top is the highest of several saddles.", "rev-vdW-DF2": [-3.95, 0.22, 10.1, 10.4, 10.7], "r²SCAN+rVV10": [-4.2, 0.21, 10.1, 10.5, 10.7], "optB88-vdW": [-3.96, 0.22, 10.1, 10.5, 10.7], "RPBE": [-3.29, 0.19, 10.4, 10.7, 10.9], "bonds_at_the_saddle": "Ir–C 2.33 Å", "log10_prefactor": 12.4}, {"step": "Ir(cod)(Cp)* + O* → Ir(cyclo[CCHCHCHCH])(cod)* + OH*", "rev-vdW-DF2": [-3.7, 9.4, 9.9, 10.3], "r²SCAN+rVV10": [-4.03, 0.42, 9.3, 9.9, 10.2], "optB88-vdW": [-3.63, 0.48, 8.7, 9.4, 9.8], "RPBE": [-2.74, 0.64, 6.9, 7.9, 8.6], "bonds_at_the_saddle": "C–H 1.42 Å, H–O 1.18 Å", "log10_prefactor": 13.6}, {"step": "Ir(cod)(Cp)* → Ir(cod)Cp(g)", "rev-vdW-DF2": [1.78, 1.78, -1.1, 2.1, 4.4], "r²SCAN+rVV10": [2.21, 2.21, -5.7, -1.6, 1.1], "optB88-vdW": [1.71, 1.71, -0.5, 2.7, 4.8], "RPBE": [0.07, 0.07, 13.0, 13.1, 13.1], "log10_prefactor": 17.7}], "cod*": [{"step": "cod* → cyclo[CH2CH2CHCHCH2CHCHCH]* + H*", "rev-vdW-DF2": [-0.71, 0.35, 9.4, 10.0, 10.4], "r²SCAN+rVV10": [-0.87, 0.33, 9.7, 10.2, 10.6], "optB88-vdW": [-0.64, 0.4, 8.9, 9.6, 10.0], "RPBE": [-0.58, 0.43, 8.6, 9.3, 9.8], "bonds_at_the_saddle": "C–H 1.18 Å", "log10_prefactor": 13.1}, {"step": "cod* → cyclo[CCH2CH2CHCHCH2CH2CH]* + H*", "rev-vdW-DF2": [-0.25, 0.53, 9.2, 9.9, 10.5], "r²SCAN+rVV10": [-0.43, 0.51, 9.4, 10.1, 10.6], "optB88-vdW": [-0.1, 0.6, 8.5, 9.3, 9.9], "RPBE": [-0.06, 0.6, 8.5, 9.4, 10.0], "bonds_at_the_saddle": "C–H 1.51 Å", "log10_prefactor": 14.6}, {"step": "cod* + O* → cyclo[CCH2CH2CHCHCH2CH2CH]* + OH*", "rev-vdW-DF2": [-0.27, 0.75, 6.1, 7.2, 8.1], "r²SCAN+rVV10": [-0.45, 0.76, 5.9, 7.1, 8.0], "optB88-vdW": [-0.14, 0.81, 5.4, 6.7, 7.6], "RPBE": [-0.13, 0.86, 4.9, 6.3, 7.2], "bonds_at_the_saddle": "C–H 1.37 Å, H–O 1.25 Å", "log10_prefactor": 13.8}, {"step": "cod* → cod(g)", "rev-vdW-DF2": [2.84, 2.84, -11.4, -6.1, -2.4], "r²SCAN+rVV10": [3.3, 3.3, -16.3, -10.1, -5.8], "optB88-vdW": [2.72, 2.72, -10.1, -5.0, -1.5], "RPBE": [0.82, 0.82, 10.1, 11.7, 12.7], "log10_prefactor": 18.9}], "(Cp)*": [{"step": "(Cp)* → CHCHCHCHCH*", "rev-vdW-DF2": [0.34, 0.94, 3.0, 4.7, 5.9], "r²SCAN+rVV10": [0.29, 0.91, 3.4, 5.0, 6.2], "optB88-vdW": [0.36, 0.99, 2.5, 4.3, 5.6], "RPBE": [0.38, 0.98, 2.6, 4.4, 5.6], "bonds_at_the_saddle": "C–C 1.98 Å", "log10_prefactor": 13.0}, {"step": "(Cp)* + O* → cyclo[CCHCHCHCH]* + OH*", "rev-vdW-DF2": [0.54, 1.08, 1.6, 3.5, 4.8], "r²SCAN+rVV10": [0.5, 1.09, 1.6, 3.5, 4.8], "optB88-vdW": [0.56, 1.14, 1.0, 3.0, 4.4], "RPBE": [0.55, 1.15, 0.9, 2.9, 4.3], "bonds_at_the_saddle": "C–H 1.71 Å, H–O 1.05 Å", "log10_prefactor": 13.0}, {"step": "(Cp)* → cyclo[CCHCHCHCH]* + H*", "rev-vdW-DF2": [0.57, 1.29, 1.0, 3.2, 4.8], "r²SCAN+rVV10": [0.51, 1.31, 0.8, 3.0, 4.6], "optB88-vdW": [0.6, 1.32, 0.7, 2.9, 4.5], "RPBE": [0.62, 1.33, 0.7, 2.9, 4.5], "bonds_at_the_saddle": "C–H 1.62 Å", "log10_prefactor": 14.6}]}, "the_precursor_alone": {"about": "One dose and purge of the precursor on the clean face at 400 °C, in rev-vdW-DF2's simulation.", "gases_given_off_less_taken_up_per_nm2": {"H2(g)": 8.1, "Ir(cod)Cp(g)": -1.5}, "left_on_each_nm2": {"C*": 1.6, "CCHCHCCCHCHC*": 1.4, "CCHCHC*": 0.97, "CHCCHC*": 0.28, "CCHCHCC*": 0.13}, "one_of_its_routes": "Ir(cod)Cp(g) → Ir(s) + CCHCHCCCHCHC* + CHCCHC* + 11/2 H2(g) + C*", "steps": [{"step": "Ir(cod)Cp(g) → Ir(cod)(Cp)*", "values": "as above"}, {"step": "Ir(cod)(Cp)* → Ir(cod)* + (Cp)*", "values": "as above"}, {"step": "Ir(cod)* → Ir(cyclo[CCH2CH2CHCHCH2CH2CH])* + H*", "values": "as above"}, {"step": "Ir(cyclo[CCH2CH2CHCHCH2CH2CH])* → Ir* + cyclo[CCH2CH2CHCHCH2CH2CH]*", "values": "as above"}, {"step": "cyclo[CCH2CH2CHCHCH2CH2CH]* → cyclo[CCCH2CH2CHCHCH2CH2]* + H*", "values": "as above"}, {"step": "cyclo[CCCH2CH2CHCHCH2CH2]* → cyclo[CCCH2CH2CCHCH2CH2]* + H*", "values": "as above"}, {"step": "cyclo[CCCH2CH2CCHCH2CH2]* → cyclo[CCCH2CH2CCCH2CH2]* + H*", "values": "as above"}, {"step": "cyclo[CCCH2CH2CCCH2CH2]* → cyclo[CCCH2CH2CCCH2CH]* + H*", "values": "as above"}, {"step": "cyclo[CCCH2CH2CCCH2CH]* → cyclo[CCCH2CH2CCCHCH]* + H*", "values": "as above"}, {"step": "cyclo[CCCH2CH2CCCHCH]* → cyclo[CCCH2CHCCCHCH]* + H*", "values": "as above"}, {"step": "cyclo[CCCH2CHCCCHCH]* → CCH2CHCCCHCHC*", "values": "as above"}, {"step": "CCH2CHCCCHCHC* → CCHCHCCCHCHC* + H*", "values": "as above"}, {"step": "(Cp)* → CHCHCHCHCH*", "values": "as above"}, {"step": "CHCHCHCHCH* → CHCHCCHCH* + H*", "note": "Its lowest proposed path had no saddle. Any further barrier is the height of a pose on that path over the lowest one.", "rev-vdW-DF2": [-0.85, 0.0, 13.0, 13.1, 13.1], "r²SCAN+rVV10": [-1.06, 0.0, 13.0, 13.1, 13.1], "optB88-vdW": [-0.8, 0.0, 13.0, 13.1, 13.1], "RPBE": [-0.77, 0.0, 13.0, 13.1, 13.1], "log10_prefactor": 13.1}, {"step": "CHCHCCHCH* → CHCHCCHC* + H*", "rev-vdW-DF2": [0.44, 1.2, 1.8, 3.9, 5.3], "r²SCAN+rVV10": [0.37, 1.21, 1.7, 3.8, 5.2], "optB88-vdW": [0.48, 1.25, 1.3, 3.4, 4.9], "RPBE": [0.5, 1.24, 1.3, 3.4, 4.9], "bonds_at_the_saddle": "C–H 1.46 Å", "log10_prefactor": 14.4}, {"step": "CHCHCCHC* → CHCCHC* + CH*", "rev-vdW-DF2": [-0.4, 1.25, 0.4, 2.7, 4.2], "r²SCAN+rVV10": [-0.44, 1.28, 0.2, 2.5, 4.1], "optB88-vdW": [-0.26, 1.3, -0.1, 2.2, 3.9], "RPBE": [-0.42, 1.24, 0.6, 2.8, 4.4], "bonds_at_the_saddle": "C–C 2.03 Å", "log10_prefactor": 13.7}, {"step": "CH* → C* + H*", "rev-vdW-DF2": [0.09, 1.03, 3.5, 5.2, 6.5], "r²SCAN+rVV10": [0.01, 1.06, 3.3, 5.0, 6.3], "optB88-vdW": [0.13, 1.09, 2.9, 4.8, 6.1], "RPBE": [0.14, 1.08, 3.0, 4.8, 6.1], "bonds_at_the_saddle": "C–H 1.46 Å", "log10_prefactor": 14.3}, {"step": "2 H* → H2*, with no saddle by assumption", "times": "11/2", "note": "Many starts of H2* fell apart as they relaxed on the learned potential PET-MAD, so the simulation lets it split and rejoin with no saddle, beside any path that has one. DFT didn't test that.", "reaction_energy_eV": {"rev-vdW-DF2": 1.24, "r²SCAN+rVV10": 1.51, "optB88-vdW": 1.13, "RPBE": 1.04}}, {"step": "H2* → H2(g)", "times": "11/2", "rev-vdW-DF2": [0.05, 0.05, 11.7, 11.6, 11.6], "r²SCAN+rVV10": [0.07, 0.07, 11.5, 11.5, 11.4], "optB88-vdW": [0.06, 0.06, 11.5, 11.5, 11.5], "RPBE": [-0.03, 0.0, 12.6, 12.3, 12.2], "log10_prefactor": 12.1}, {"step": "Ir* → Ir(s)", "values": "as above"}]}, "by_thermodynamics": {"about": "Each reactant's most favourable overall reaction by itself or with the film, whatever its rate, among the calculated solids and this network's gases, by rev-vdW-DF2's free energy at 300 °C.", "Ir(cod)Cp": {"reaction": "Ir(cod)Cp(g) → Ir(s) + 35/4 C(s) + 17/4 CH4(g)", "electronic energy, and free energy at 200, 300 and 400 °C with each gas at 1 bar, in eV": {"rev-vdW-DF2": [-5.72, -8.02, -8.45, -8.87], "r²SCAN+rVV10": [-5.9, -8.21, -8.64, -9.05], "optB88-vdW": [-5.9, -8.2, -8.63, -9.05], "RPBE": [-4.98, -7.28, -7.71, -8.12]}, "agreement": "The functionals agree on the sign at 300 °C, where they differ by up to 0.93 eV, or 11% of its mean size."}, "O3": {"reaction": "3/2 Ir(s) + O3(g) → 3/2 IrO2(s)", "electronic energy, and free energy at 200, 300 and 400 °C with each gas at 1 bar, in eV": {"rev-vdW-DF2": [-5.52, -4.38, -4.16, -3.93], "r²SCAN+rVV10": [-6.27, -5.12, -4.9, -4.68], "optB88-vdW": [-5.96, -4.81, -4.59, -4.37], "RPBE": [-4.19, -3.04, -2.82, -2.6]}, "agreement": "The functionals agree on the sign at 300 °C, where they differ by up to 2.08 eV, or 51% of its mean size."}}, "decomposition_in_the_gas": {"method": "Single points in Gaussian bases in our DFT code, on PBE0-D3(BJ) structures, for the single steps that a search with the learned potential OrbMol-v2 found likeliest. Saddles have transition-state theory's rates, and bonds that break without one a ceiling, from rejoining at every collision. The rates are for 10 Pa of the vapour in 100 Pa of N2, and are forward ones alone, so less is lost where the products rejoin. Surfaces, chains and routes of several steps aren't counted, and can be far faster. Against 5 measured rates of silanes' and aluminium alkyls' eliminations at high pressure, the rates were off by a mean factor of 18.1 in ωB97M-V, 19.8 in PBE0-D3(BJ) and 86.0 in r²SCAN-D4. As free-energy barriers, in ωB97M-V, 8 differences between them of over 0.2 eV (0.68 on average) were 29% off, and 100% had the right sign. So ωB97M-V missed our pass mark (tenfold, with differences under 50% off and 85% right in sign). No transition metal's rate was checked, nor the slowing at low pressure. These rates aren't in the simulation.", "Ir(cod)Cp": {"fastest_at_400_°C": "Ir(cod)Cp → Ir(cyclo[CH2CH2CHCHCH2CHCHCH])Cp + H", "doubts": ["A cyclic diene can pass its hydrogens to the metal and on to another ligand, or lose them as H2, in several steps, which the total lacks."], "log10 of a ceiling on the calculated channels' forward rate per second at 200, 300 and 400 °C": {"ωB97M-V": [-25.0, -17.6, -12.3], "PBE0-D3(BJ)": [-23.2, -16.1, -11.0], "r²SCAN-D4": [-22.3, -15.3, -10.4], "ωB97M(2)": [-25.1, -17.7, -12.4]}}, "O3": {"fastest_at_400_°C": "O3 → O2 + O", "log10 of a ceiling on the calculated channels' forward rate per second at 200, 300 and 400 °C": {"ωB97M-V": [0.5, 1.8, 2.7], "PBE0-D3(BJ)": [0.5, 1.8, 2.7], "r²SCAN-D4": [-1.4, 0.2, 1.4], "ωB97M(2)": [0.3, 1.6, 2.5], "CCSD(T)": [-1.6, 0.1, 1.3]}}}}, "simulated_growth": {"about": "Simulated every 25 °C. Growth is the metal's atoms a nm² in the last cycle, and counts from 0.15. It's unlimited, as in chemical vapour deposition, if it's over 30 or if a dose of the precursor by itself still deposits over a quarter as much after 200 to 1,900 s of it, on the shared steps, which lack any traps or routes that this cycle's add. That deposit may then still be changing, by tenfold or more. What one reactant deposits otherwise is named at about that share, and etching is a net loss of the metal. Such rates assume an endless supply of gas. Self-limited growth needn't be saturated, since the cycle may clear the residues that stop a reactant by itself. A window is where growth is self-limited, the metal's share of the deposit is within 9 at.% of the film's, the precursor doesn't go on depositing with its residues, and no foreign solid is named. One is named only if it's favoured at the end of every dose (in unlimited growth, of the precursor's), among the elements and the incomplete set of compounds, nearly all binary, that were calculated. The face also has to hold over one atom a nm² of each of its foreign elements, even if only in whole ligands, so a solid may be favoured within a window too. Of several, the one that gains most for each of its atoms is named, though another may be more stable. Where the cycles swing, and no solid passes that test in all of them, one that passes it in over half of them is named. All four functionals put every checked deposition from a halide, a carbonyl or RuO4 too far uphill, by about half of its enthalpy's mean size, so a lack of growth, or etching, may be false even where they agree.", "doubt": "The precursor's carbon has no sink in the model's main runs, so any that stays shuts the face, and limits the growth by assumption. A lack of deposition by the precursor alone, or a window's upper end, is therefore no sign that it's stable. In the other limit, if its carbon can also become graphite with no barrier, which may be too easy, the precursor alone first goes on depositing at 300 °C in rev-vdW-DF2. Only bare C atoms and chains become graphite, so any other fragments can jam the face, and delay that by over 100 K. IrO2 or IrO3 leaves as fast as its vapour pressure in the model allows at 325 to 650 °C in rev-vdW-DF2; 500 to 650 °C in r²SCAN+rVV10; 350 to 650 °C in optB88-vdW. That rate is an upper bound, and the pressure can be several powers of ten off, so any etching, onset or end of growth there is unsure. At 250 °C in r²SCAN+rVV10 the cycles don't settle, but swing, and their mean is given. Such swings need the model's uniform layer, and may not be real. Up to 400 °C the film is etched as IrO3 in only some functionals (400 °C in rev-vdW-DF2; 400 °C in optB88-vdW; 50 to 400 °C in RPBE), so that may be their error. At 50 °C that gas's vapour pressure is about 1e-21 Pa in rev-vdW-DF2, 1e-30 Pa in r²SCAN+rVV10, 1e-22 Pa in optB88-vdW and 1e2 Pa in RPBE. Whether rev-vdW-DF2 has a window rests on which adsorbates are assumed to crowd each other.", "rev-vdW-DF2": {"outcomes": {"50 to 200 °C": "no growth of Ir, with solid IrO2 favoured", "225 to 350 °C": "self-limited growth", "375 °C": "no growth of Ir", "400 to 650 °C": "etching"}, "°C": [100, 150, 200, 250, 300, 350, 400], "Ir in a cycle": [0, 0, 0, 1.9, 1.9, 1.5, -5.0], "Ir from the precursor alone, with no sink for its carbon": [0, 0, 0, 0, 0, 0, 0], "Ir from the precursor alone, if its residues can form solids, and its carbon graphite, with no barrier": [0, 0, 0, 0, 1.8, 3.3, 51], "where_the_layer_swings_from_cycle_to_cycle_so_that_the_last_ones'_mean_is_given": "225 °C", "C left in broken ligands by its first dose": [19, 22, 22, 22, 22, 21, 19], "at_200_°C_where_the_cycles_give_no_growth": {"left_on_each_nm2": {"O*": 13, "CHCHCCCHCHC*": 1.7, "CCHCHCCCHCHC*": 1.1}, "most_limiting_step": "None was confirmed. Making CCHCHCC* → CCHCHC* + C* ten times faster both ways raises the growth a few cycles later from 2.9e-05 to 6.5e-05, the most of 4 tried that pile up no residue, but that gain fades. Over the last 20 of 200 more cycles the mean growth is 3e-05 with that haste, and 2.9e-05 without. No other step was followed so long."}}, "r²SCAN+rVV10": {"outcomes": {"50 to 225 °C": "no growth of Ir, with solid IrO2 favoured", "250 to 550 °C": "self-limited growth", "575 to 650 °C": "etching"}, "°C": [100, 150, 200, 250, 300, 350, 400], "Ir in a cycle": [0, 0, 0, 0.58, 1.9, 1.9, 1.9], "Ir from the precursor alone, with no sink for its carbon": [0, 0, 0, 0, 0, 0, 0], "Ir from the precursor alone, if its residues can form solids, and its carbon graphite, with no barrier": [0, 0, 0, 0, 0.67, 0.011, 3.9], "where_the_layer_swings_from_cycle_to_cycle_so_that_the_last_ones'_mean_is_given": "250 °C", "C left in broken ligands by its first dose": [21, 22, 22, 22, 22, 22, 21], "at_225_°C_where_the_cycles_give_no_growth": {"left_on_each_nm2": {"O*": 13, "CCHCHCCCHCHC*": 1.6, "CHCHCCCHCHC*": 1.3, "CHCCHC*": 0.081}, "most_limiting_step": "CCHCHCC* → CCHCHC* + C*, in the dose and purge of O3. Its barrier on the bare face is 1.50 eV. Made ten times faster both ways, it raises the growth a few cycles later from 4.3e-05 to 9.8e-05, the most of 4 tried that pile up no residue. Over the last 20 of 200 more cycles the mean growth is 0.0001 with that haste, and 4.5e-05 without."}}, "optB88-vdW": {"outcomes": {"50 to 225 °C": "no growth of Ir, with solid IrO2 favoured", "250 to 375 °C": "self-limited growth", "400 to 650 °C": "etching"}, "°C": [100, 150, 200, 250, 300, 350, 400], "Ir in a cycle": [0.037, 0, 0, 2.0, 2.0, 1.9, -0.15], "Ir from the precursor alone, with no sink for its carbon": [0, 0, 0, 0, 0, 0, 0], "Ir from the precursor alone, if its residues can form solids, and its carbon graphite, with no barrier": [0, 0, 0.006, 0, 0.0053, 2.8, 24], "still_changing_in_the_last_cycle": "100 °C", "earlier_cycles_that_did_grow_where_the_last_doesn't,_if_ten_or_more": {"100 °C": 11, "125 °C": 21}, "C left in broken ligands by its first dose": [14, 22, 22, 22, 22, 21, 20], "at_225_°C_where_the_cycles_give_no_growth": {"left_on_each_nm2": {"O*": 13, "CHCHCCCHCHC*": 1.9, "CCHCHCCCHCHC*": 0.85, "CCHCHCC*": 0.078}, "most_limiting_step": "CHCHCCCHCHC* → CCHCHCC* + C2H2*, in the dose and purge of O3. Its barrier on the bare face is 1.36 eV. Made ten times faster both ways, it raises the growth a few cycles later from 0.00028 to 0.00076, the most of 1 tried that pile up no residue. Over the last 20 of 200 more cycles the mean growth is 0.0025 with that haste, and 0.00026 without."}}, "RPBE": {"outcomes": {"50 to 650 °C": "etching"}, "°C": [100, 150, 200, 250, 300, 350, 400], "Ir in a cycle": [-1500, -16000000, -15000000, -14000000, -12000000, -11000000, -10000000], "Ir from the precursor alone, with no sink for its carbon": [0, 0, 0.013, 0, 0, 0, 0], "Ir from the precursor alone, if its residues can form solids, and its carbon graphite, with no barrier": [0, 0, 0.013, 0.009, 0.011, 0.016, 0.022], "C left in broken ligands by its first dose": [0.15, 0.24, 0.33, 0.42, 0.51, 0.63, 0.76]}, "rev-vdW-DF2, if every adsorbate crowds every other": {"50 to 75 °C": "no growth of Ir, with solid IrO2 favoured", "100 to 175 °C": "no growth of Ir, with solid C favoured", "200 to 225 °C": "no growth of Ir, with solid IrO2 favoured", "250 to 275 °C": "no growth of Ir, with solid C favoured", "300 °C": "self-limited growth, with solid C favoured", "325 °C": "no growth of Ir", "350 to 650 °C": "etching"}}, "one_simulated_cycle": {"about": "Cycle 3 of rev-vdW-DF2's simulation at 300 °C, on each nm². Only the largest amounts are given.", "doses": [{"dose": "Ir(cod)Cp", "gases_given_off_less_taken_up": {"H2O(g)": 8.8, "CO2(g)": 2.2, "Ir(cod)Cp(g)": -1.9, "H2(g)": 1.7, "CO(g)": 0.11}, "left_after_its_purge": {"CCHCHCCCHCHC*": 1.9, "CHCCCH*": 1.1, "CHCCHC*": 0.29, "CCHCHC*": 0.22, "C*": 0.2, "CHCHCCH*": 0.16}}, {"dose": "O3", "gases_given_off_less_taken_up": {"O2(g)": 24000000, "O3(g)": -16000000, "CO2(g)": 22, "H2O(g)": 5.6, "IrO3(g)": 0.015}, "left_after_its_purge": {"O*": 13}}]}, "simulated_window_up_to_400_°C": {"rev-vdW-DF2": "225 to 350 °C", "r²SCAN+rVV10": "250 to 400 °C", "optB88-vdW": "250 to 375 °C", "RPBE": "none", "agreement": "The functionals disagree on whether there is one.", "rev-vdW-DF2, if every adsorbate crowds every other": "none", "rev-vdW-DF2, if the steps whose tops weren't found have no barrier": "225 to 350 °C", "what the precursor's own deposition leaves of each window if its carbon can also become graphite with no barrier": {"rev-vdW-DF2": "225 to 275 °C", "r²SCAN+rVV10": "250 to 275 and 350 to 375 °C", "optB88-vdW": "250 to 300 °C"}, "caveat": "Within rev-vdW-DF2's window, a long dose of the precursor by itself favours solid C. It might go on decomposing on that solid, which the model can't show, so a real window may end far lower.", "solids_within_a_cycle": "At 300 °C rev-vdW-DF2 favours solid C after Ir(cod)Cp, by 0.90 eV an atom; and IrO2 after O3, by 0.43 eV an atom. The model keeps such atoms on top, for another dose to remove, so a real film may be less pure, or that solid."}}